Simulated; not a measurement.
{"step": "Mo(cyclo[CCHCHCHCH])* → Mo* + cyclo[CCHCHCHCH]*", "face": "Mo₅Si₃(110)", "about": "Part of a network of reactions for the thermal atomic layer deposition of Mo5Si3 on itself. The slab was cut from the crystal at rev-vdW-DF2's lattice (a = 9.661, c = 4.905 Å), and is 6.8 Å thick, with its lowest 39% of atoms held and Si outermost. In rev-vdW-DF2 it had the lowest surface energy of 18 endings of 3 low-index faces that aren't polar, each in its smallest cell, at chemical potentials midway between those of the film's equilibria with its two neighbouring solids. In rev-vdW-DF2's tests of this slab with Cl, CO and an adatom, a finer k-mesh than the energies' moved an energy of adsorption by up to 0.01 eV (0.7%), a wider cell (where the site was the same) by 0.010 eV (0.5%), and more held layers by 0.11 eV (5.8%), where the percentages are of those energies' mean size.", "method": "Plane-wave PAW DFT in our DFT code. rev-vdW-DF2 made the structures and vibrations, from starts that learned potentials proposed, and r²SCAN+rVV10, optB88-vdW and RPBE are single points on those structures. optB88-vdW is close kin to rev-vdW-DF2, so their agreement shows little, and RPBE has no dispersion, so it binds large fragments too weakly. A star marks what is adsorbed. Each fragment is alone in its cell on a clean face, where a film that grows is crowded and rough. Energies are electronic, with no zero-point energy unless they say so. The slab is Mo30Si24, with its lowest 21 atoms held, in a cell of 1.01 nm² by 25 Å, with a dipole correction. Its k-mesh is 2×2 shifted for structures and 3×3 for energies, which are extrapolated from a Gaussian smearing of 0.2 eV. Each energy had a search for lower electronic states. rev-vdW-DF2's also tested for a magnet, and the other methods have spin only where it found one. Wavenumbers are with the slab held still, so by the reduced mass the stretch of a bond to one of its atoms is too low, by up to about half where that atom is much the lighter. Reactants and products are each at their lowest found, and apart, from runs that aren't among those timed here. Atoms count as bonded within 1.22 times the sum of their covalent radii plus 0.1 Å, and hollows of different stacking aren't told apart.", "search": "The learned potential PET-MAD began 32 scans, and refined the lowest, which it also tried at 24 other places. Another learned potential climbed from 32 copies of the lowest tops. DFT tried 2 of the lowest paths, and a lower one may exist. Moves between sites and conformers are taken to be faster than the step. One calculator jumped between all these structures, which is the likely cause of any warning on its trajectory's energy.", "known_errors": ["Against 15 barriers of small molecules on Ru, Rh, Ir and NiAl, derived from measurements (three are those of functionals that match molecular beams, one of them RPBE), the mean absolute error was 0.41 eV (46% of the mean size) in rev-vdW-DF2, 0.50 (55%) in r²SCAN+rVV10, 0.35 (39%) in optB88-vdW and 0.16 (18%) in RPBE. On average rev-vdW-DF2 put the 7 from the gas 0.56 eV (77%) too low, the 5 splittings on the surface 0.29 eV (31%) too low and the 3 recombinations 0.28 eV (22%) too high. In rev-vdW-DF2, 29 differences between them of over 0.2 eV (0.87 on average) were 58% off, and 86% had the right sign. So rev-vdW-DF2 missed our pass mark (0.2 eV and 25%, with differences under 50% off and 85% right in sign). RPBE met it. Trends between faces are barely tested. No measured case had a halogen, a precursor or a large ligand, or was on Mo or a silicide.", "In all 26 whole reactions that were checked against tabulated enthalpies (of metal halides, carbonyls and RuO₄), all four methods put the way from the gaseous precursor to the film too far uphill, by a mean 1.6 to 1.9 eV a molecule (47% to 57% of the mean size). Their spread doesn't show this error, and how it's shared among the steps is unknown.", "A random 162 steps were searched again on PET-MAD alone, about three times as hard and from another seed. In rev-vdW-DF2 its top was over 0.1 eV lower (about 14% of a typical barrier) in 24, and that much higher in 11. Only 10 of the lower ones were converged saddles that lead to the products, and those were at most 0.5 eV lower.", "As a test of the program alone, VASP made r²SCAN+rVV10 single points on the same structures for 1099 steps of smaller fragments without spin. Its barriers differed from our DFT code's by a mean 0.004 eV (0.6% of their mean size), and by at most 0.03."], "outcome": "The top is a saddle that was converged on DFT's forces, with a negative curvature along its mode. DFT relaxations from its two sides gave the structures before and after it. Those could stop at 0.05 eV/Å, so either may be a shelf and no true minimum. It's the highest point of a path of several stages, not all of which DFT followed.", "top_above_the_reactants_eV": {"rev-vdW-DF2": 2.64, "r²SCAN+rVV10": 2.92, "optB88-vdW": 2.5, "RPBE": 2.74, "range": "0.42 eV, 16% of their mean size (0.42 eV without RPBE)"}, "reaction_energy_eV": {"rev-vdW-DF2": 1.7, "r²SCAN+rVV10": 1.7, "optB88-vdW": 1.6, "RPBE": 1.47, "range": "0.23 eV, 14% of their mean size (0.10 eV without RPBE)", "signs": "agree"}, "rates": {"about": "By transition-state theory, at kT/h over the highest in free energy of the top and the two sides, with no tunnelling, diffusion or count of equivalent paths. Where two fragments meet, a constant is per site, and is to be multiplied by both coverages. The adsorbate's atoms vibrate harmonically on a rigid slab, with imaginary modes and those under 50 cm⁻¹ raised to that, which understates the entropy of what is loosely bound.", "°C": [200, 300, 400], "forward": {"rev-vdW-DF2_zero_point_change_to_the_top_eV": -0.03, "rev-vdW-DF2_prefactor_over_the_top_at_300_°C_per_s": "5.4e+12", "log10_rate_constant_per_s": {"rev-vdW-DF2": [-15.1, -10.2, -6.8], "r²SCAN+rVV10": [-18.1, -12.7, -8.9], "optB88-vdW": [-13.6, -9.0, -5.7], "RPBE": [-16.2, -11.1, -7.5], "range": [4.5, 3.7, 3.2], "range_without_RPBE": [4.5, 3.7, 3.2]}}, "backward": {"rev-vdW-DF2_zero_point_change_to_the_top_eV": -0.02, "rev-vdW-DF2_prefactor_over_the_top_at_300_°C_per_s": "2.2e+12", "log10_rate_constant_per_s": {"rev-vdW-DF2": [2.5, 4.3, 5.5], "r²SCAN+rVV10": [-0.4, 1.8, 3.4], "optB88-vdW": [3.0, 4.6, 5.8], "RPBE": [-1.0, 1.4, 3.0], "range": [4.0, 3.2, 2.8], "range_without_RPBE": [3.4, 2.8, 2.4]}}}, "in_rev-vdW-DF2": {"apart": {"Mo(cyclo[CCHCHCHCH])*": "Mo to 3 Mo and 3 Si; C to 2 Mo; C to 1 Mo", "Mo*": "Mo to 3 Mo and 3 Si", "cyclo[CCHCHCHCH]*": "C to 1 Mo and 1 Si; C to 1 Mo; C to 1 Si"}, "along_the_path": {"before": {"eV_against_the_top_on_the_structures_mesh": -0.91, "parting_Mo1–C2_Å": 2.69, "bonded": "Mo to 3 Mo and 3 Si; C to 2 Mo; C to 1 Mo; C to 1 Si"}, "top": {"eV_against_the_top_on_the_structures_mesh": 0.0, "parting_Mo1–C2_Å": 4.39, "bonded": "Mo to 2 Mo and 2 Si; C to 2 Mo; C to 1 Mo; C to 1 Si"}, "after": {"eV_against_the_top_on_the_structures_mesh": -0.27, "parting_Mo1–C2_Å": 4.96, "bonded": "Mo to 2 Mo and 1 Si; C to 2 Mo; C to 1 Mo; C to 1 Si"}}, "at_the_top": {"bonds_to_the_slab_Å": {"Mo1–Mo(s)": [2.28, 2.68], "Mo1–Si(s)": [2.4, 2.86], "C2–Mo(s)": [2.1, 2.35], "C3–Mo(s)": [2.53], "C9–Si(s)": [1.99]}, "own_bonds_Å": {"C2–C3": 1.41, "C3–C5": 1.46, "C5–C7": 1.36, "C2–C9": 1.51, "C7–C9": 1.47}, "bader_charge_e": -0.96, "bader_charges_e": {"Mo1": 0.1, "C2": -0.45, "C3": -0.14, "C5": -0.05, "C7": -0.04, "C9": -0.53}, "work_function_eV": {"clean": 4.92, "with_it": 4.24}, "d_band_centre_of_the_bonded_atoms_when_clean_eV": -0.32, "largest_move_of_a_slab_atom_Å": 0.28, "wavenumbers_cm-1": "52i 120 130 152 214 229 230 271 346 562 630 729 760 800 811 860 897 955 997 1016 1079 1151 1182 1319 1325 1492 2927 3065 3100 3120", "structure_Å": "Mo1 0.00 0.00 0.74; C2 2.93 -3.26 0.73; C3 1.81 -3.56 1.53; H4 0.94 -2.91 1.66; C5 2.13 -4.68 2.41; H6 1.45 -5.08 3.17; C7 3.39 -5.12 2.15; H8 3.90 -5.94 2.65; C9 3.98 -4.30 1.09; H10 4.97 -3.89 1.34; Si(s) 0.65 -1.56 -0.97; Mo(s) -0.28 1.40 -1.04; Mo(s) -2.01 -0.77 -0.85; Si(s) 2.03 1.92 0.12; Mo(s) 3.36 -2.03 -0.92; Mo(s) 1.46 -4.06 -0.93; Si(s) 4.34 -4.94 -0.76"}}, "run_times": ["a search for a fragment's poses with the learned potential PET-MAD (64 atoms): 1,229 s on 16 vCPUs (Intel Xeon).", "a search for a step's saddles with the learned potential PET-MAD (64 atoms): 1,607 s on 16 vCPUs (Intel Xeon).", "rev-vdW-DF2 search for a saddle and its ends in our DFT code, with the learned potential PET-MAD choosing the steps, 2 runs (64 atoms): 502 to 4,339 s each on 16 vCPUs (Intel Xeon).", "rev-vdW-DF2 relaxation of a slab in our DFT code (54 atoms): 20 s on 16 vCPUs (AMD EPYC).", "rev-vdW-DF2 single point on a slab in our DFT code, with a search for lower electronic states, 3 runs (54 to 64 atoms): 17 to 401 s each on 16 vCPUs (AMD EPYC, Intel Xeon).", "r²SCAN+rVV10 single point on a slab in our DFT code, with a search for lower electronic states, 2 runs (54 to 64 atoms): 51 to 167 s each on 16 vCPUs (AMD EPYC, Intel Xeon).", "optB88-vdW single point on a slab in our DFT code, with a search for lower electronic states, 2 runs (54 to 64 atoms): 41 to 50 s each on 16 vCPUs (AMD EPYC, Intel Xeon).", "RPBE single point on a slab in our DFT code, with a search for lower electronic states, 2 runs (54 to 64 atoms): 31 to 41 s each on 16 vCPUs (Intel Xeon).", "searches for saddles and their ends with a learned potential, and not DFT (64 atoms): 45 s on one shared H100.", "rev-vdW-DF2 force constants of an adsorbate by finite differences in our DFT code, 2 runs (64 atoms): 290 to 403 s each on 16 vCPUs (AMD EPYC)."]}